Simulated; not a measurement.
{"formula": "NbNi3", "space_group": "Pmmn", "property": "surface energy and work function", "of": {"face": "(0 0 1)", "termination": "2 Ni, with Ni at 0.71 Å beneath it as cut"}, "method": {"name": "r²SCAN on a slab", "program": "dft", "known_error": "In our r²SCAN tests, work functions were 0.2 eV too low on average and up to 0.7 (37 faces of 16 crystals), and five elements' mean surface energies within 21% of measurement; compounds' are untested."}, "notes": ["The slab has no spin, so any moment that Ni would take up at the face is left out.", "The surface stress is rough: in our test on one face of a metal, it went from 0.8 to 1.9 N/m with the mesh and the thickness.", "The cut breaks 37.5 Ni–Ni (2.49 to 2.55 Å) and 18.7 Nb–Ni (2.62 Å) bonds per nm², for the two new faces together.", "The slab is bare and stoichiometric. A learned potential (PET-OMat) chose its cut and starting positions, from which r²SCAN relaxed it. A reconstruction may have been missed, and no other thickness was tried."], "structure": {"origin_choice": 2, "cell": {"a": 4.214, "b": 5.065, "c": 4.513}, "sites": [["Nb", "2a", 0.25, 0.25, 0.1507], ["Ni", "2b", 0.25, 0.75, 0.1837], ["Ni", "4e", 0.25, 0.001, 0.6584]], "relaxed_in": "r²SCAN", "starting_structure": "a measured one from the Crystallography Open Database", "slab": {"atoms": 24, "thickness_A": 13.5, "surface_cell": {"a": 4.21, "b": 5.06, "gamma": 90.0}}}, "values": {"surface_energy_J_per_m2": 2.35, "work_function_eV": 4.84, "tensile_surface_stress_averaged_over_directions_N_per_m": 2.2, "outer_atoms_move_out_from_slab_middle_A": {"Ni": -0.08}}, "ground_state": {"method": "r²SCAN", "program": "dft", "energy_above_hull_meV_per_atom": 0, "magnetic_order": "none"}, "run_times": {"this_property": ["The learned potential PET-OMat, first guess at the structure, which DFT may not use (8 atoms): 7 s on 4 vCPUs (AMD EPYC).", "The learned potential PET-OMat, screening and relaxations of candidate slabs, 3 runs (at most 112 atoms): from 34 s (1 face) to 2.4 min (12 faces) on 16 vCPUs, summing to 3.6 min.", "r²SCAN relaxation in a fixed cell, 4 runs (cell with vacuum, 4 steps): from 77 s (24 atoms, 72 k-points) to 10 min (48 atoms, 36 k-points) on 16 vCPUs (AMD EPYC), summing to 16 min.", "r²SCAN single point, 8 runs: from 10 s (8 atoms, 2,028 k-points) to 3.0 min (48 atoms, 78 k-points, cell with vacuum) on 16 vCPUs, summing to 7.3 min.", "Together these used 7.3 vCPU-hours.", "These runs were for 4 cuts of its faces together."]}}